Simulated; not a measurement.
{"formula": "ScGeMoO6", "space_group": "P4_2nm", "property": "relaxed structure and formation energy", "method": {"name": "r²SCAN+U (U = 2.7 eV on Mo)", "program": "dft", "known_error": "On oxides and halides with a U in our tests, it missed measured formation enthalpies by 0.03 eV per atom and volumes by 1% on average. Its competing phases and elements may have used any of our builds. Put on one zero, their energies agreed within 0.13 meV per atom in nine of ten, but about one magnetic run in fifty ended in another state."}, "notes": ["A learned potential took the relaxation's first steps, and DFT finished it. No distortion of lower symmetry was looked for, except any that an order of spins or orbitals brings, so the crystal may be unstable against one.", "The hull is built from a list of measured and predicted phases of these elements, in the same method. Most of those were relaxed by a learned potential and then loosely by DFT, which in a few left the potential's cell as it was.", "The energies of the metals with a U, and of O₂, F₂ and Cl₂, each have a shift that is fitted to measured formation enthalpies.", "A label such as O1 counts that element's sites, in the structure's order.", "Our list of phases has no other structure of this formula, so none was compared.", "The gap in r²SCAN+U may be too narrow, but a U on Mo or W can also open a gap in a crystal that is really a metal.", "r²SCAN+U can choose the wrong magnetic order, or give one to a crystal that really has none.", "A U can give moments to a compound with one d electron that really has none, as it does the metal SrVO₃, and VO₂, whose ions really pair."], "caution": "Some of these results are doubtful; see the notes after them.", "values": {"formation_energy_eV_per_atom": -2.48, "energy_above_hull_meV_per_atom": 51, "band_gap_eV": 2.06, "gap_is_direct": true, "least_direct_gap_eV": 2.06, "density_g_per_cm3": 5.31, "volume_Å3_per_atom": 10.77, "magnetic_order": "antiferromagnetic", "kind_of_order_is_decided_in_this_method": true, "net_moment_μB_per_formula_unit": 0.0, "dimensions_of_bonding": 3, "is_polar": true, "nearest_neighbours_Å": {"Ge–O": 1.88, "Mo–O": 1.93, "Sc–O": 2.05}, "neighbours": {"Sc": "6 O (2 at 2.05, 2 at 2.06 and 2 at 2.15 Å) [ScO₆ octahedron, angles 76 to 101°]", "Ge": "6 O (2 at 1.88, 2 at 1.91 and 2 at 1.93 Å) [GeO₆ octahedron, angles 78 to 98°]", "Mo": "6 O (2 at 1.93, 2 at 1.97 and 2 at 2.03 Å) [MoO₆ octahedron, angles 75 to 100°]", "O1": "1 Ge at 1.91 Å, 1 Mo at 1.97 Å and 1 Sc at 2.05 Å", "O2": "1 Mo at 1.93 Å, 1 Ge at 1.93 Å and 1 Sc at 2.15 Å", "O3": "1 Ge at 1.88 Å, 1 Mo at 2.03 Å and 1 Sc at 2.06 Å"}, "shortest_distances_of_other_pairs_Å": {"Sc–Mo": 3.05, "Ge–Mo": 3.05, "Sc–Ge": 3.1}, "lowest_mixture_of_other_formulas": [{"formula": "Sc2Ge2O7", "space_group": "Fd-3m", "share_of_atoms": 0.407, "formation_energy_eV_per_atom": -2.866, "structure_is_from": "the Materials Project"}, {"formula": "Sc2Mo3O12", "space_group": "Pbcn", "share_of_atoms": 0.315, "formation_energy_eV_per_atom": -2.571, "structure_is_from": "the Materials Project"}, {"formula": "MoO2", "space_group": "P4_2/mnm", "share_of_atoms": 0.167, "formation_energy_eV_per_atom": -2.052, "structure_is_from": "the Materials Project"}, {"formula": "GeO2", "space_group": "P4_2/mnm", "share_of_atoms": 0.111, "formation_energy_eV_per_atom": -1.917, "structure_is_from": "the Materials Project"}], "energy_above_that_mixture_meV_per_atom": 51}, "structure": {"cell": {"a": 4.59, "c": 9.198}, "sites": [["Sc", "2a", 0, 0, 0], ["Ge", "2a", 0, 0, 0.3373], ["Mo", "2a", 0, 0, 0.6687], ["O", "4c", 0.1839, 0.1839, 0.4988], ["O", "4c", 0.2036, 0.2036, 0.1845], ["O", "4c", 0.2101, 0.2101, 0.8319]], "relaxed_in": "r²SCAN+U (U = 2.7 eV on Mo)", "before_relaxation": {"source": "a calculated one from the Alexandria database", "space_group": "P4_2nm", "cell": {"a": 4.658, "c": 9.308}, "sites": [["Sc", "2a", 0, 0, 0], ["Ge", "2a", 0, 0, 0.3371], ["Mo", "2a", 0, 0, 0.6691], ["O", "4c", 0.1847, 0.1847, 0.4983], ["O", "4c", 0.2014, 0.2014, 0.1828], ["O", "4c", 0.2086, 0.2086, 0.8321]]}}, "notes_on_the_results": {"notes": ["Through its 6 O, Sc shares edges with 1 Ge and 1 Mo, and corners with 4 Ge and 4 Mo. Through its 6 O, Ge shares edges with 1 Sc and 1 Mo, and corners with 4 Sc and 4 Mo. Through its 6 O, Mo shares edges with 1 Sc and 1 Ge, and corners with 4 Sc and 4 Ge.", "The formation energy is relative to hcp Sc (ferromagnetic in r²SCAN, unlike the real metal; the moments lower that metal by about 40 meV per Sc atom), diamond Ge, Mo's fitted energy and O₂'s fitted energy.", "Occupations of the d shells' natural orbitals, out of 1 for each spin, with U = 2.7 eV on Mo: Mo, majority 0.96, 0.40, 0.38, 0.35, 0.34 and minority 0.37 × 2, 0.29 × 2, 0.16.", "The electrons with a U may settle in several states, and this is the lowest that a search found in this cell.", "The band gap is direct, at a point near k = (0.5, 0.07, 0.5). The conduction bands are as low at M, to within 0.01 eV. Here k is in the reciprocal axes of the conventional cell."]}, "run_times": {"relaxation_and_ground_state": ["The learned potential PET-MAD, first guess at the structure, which DFT may not use (18 atoms): 17 s on 4 vCPUs (AMD EPYC).", "r²SCAN+U single point, 11 runs: from 12 s (18 atoms, 75 k-points, light settings) to 54 s (18 atoms, 192 k-points, spin-polarised) on 4 vCPUs (AMD EPYC), summing to 5.5 min.", "r²SCAN+U single point, 4 runs (spin-polarised): from 21 s (18 atoms, 192 k-points) to 23 s (36 atoms, 32 k-points, light settings) on 16 vCPUs (AMD EPYC), summing to 89 s.", "r²SCAN+U search for the lowest filling of the orbitals, 2 runs (18 atoms, spin-polarised, light settings): 14 s (16 k-points) and 81 s (18 k-points) on 4 vCPUs (AMD EPYC).", "r²SCAN+U relaxation (18 atoms, 75 k-points, spin-polarised, 6 steps): 17 s on 16 vCPUs (AMD EPYC).", "r²SCAN+U single point with band energies, 3 runs (18 atoms, 192 k-points, spin-polarised): from 20 s (bands at 10 k-points) to 38 s (bands at 87 k-points) on 16 vCPUs (AMD EPYC), summing to 84 s.", "Together these used 80 vCPU-minutes."]}}